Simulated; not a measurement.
{"formula": "Mg2Nb2VO8", "space_group": "C2/c", "property": "band gap", "method": {"name": "HSE06, without phonons or spin–orbit coupling", "program": "dft", "known_error": "In our tests on seven magnetic oxides of Ti or V, HSE06's gap was 0.9 to 2.2 eV wider than the measured one."}, "notes": ["HSE06's band edges were sought on its k-mesh, at points where the ground state's bands lie at or near their edges, and where its own levels pointed to a narrower gap. So a place that symmetry doesn't fix is usually taken from those bands, and is only rough.", "HSE06 can hold up moments and open a false gap in a compound that is really a metal, as many with one d electron or a mixed valence are.", "Coordinates of k are in the reciprocal axes of the conventional cell.", "The remaining notes are on the crystal's structure and ground state.", "r²SCAN+U can choose the wrong magnetic order, or give one to a crystal that really has none."], "structure": {"cell": {"a": 18.98, "b": 5.96, "c": 5.142, "beta": 90.92}, "sites": [["Mg", "8f", 0.229, 0.1406, 0.2526], ["Nb", "8f", 0.1162, 0.3319, 0.7522], ["V", "4e", 0, 0.1429, 0.25], ["O", "8f", 0.0597, 0.1251, 0.9087], ["O", "8f", 0.0711, 0.3891, 0.4151], ["O", "8f", 0.1876, 0.3965, 0.0412], ["O", "8f", 0.1908, 0.1453, 0.6133]], "relaxed_in": "r²SCAN+U (U = 1 eV on V)", "starting_structure": "a calculated one from the Materials Project"}, "values": {"band_gap_eV": 1.98, "gap_type": "indirect, but nearly direct", "valence_top_at": "zone-boundary point k = (0.5, 0.5, −0.5)", "conduction_bottom_at": "near k = (0.04, 0.32, 0.49)", "least_direct_gap_eV": 2.0, "least_direct_gap_at": "zone-boundary point k = (0.5, 0.5, −0.5)", "sizes_of_the_largest_moments_within_atomic_spheres_μB": {"V": 2.18}}, "ground_state": {"method": "r²SCAN+U", "program": "dft", "energy_above_hull_meV_per_atom": 10, "band_gap_eV": 1.22, "magnetic_order": "antiferromagnetic"}, "notes_on_the_results": {"notes": ["At their nearest, the two edges' k-points lie 0.25 Å⁻¹ apart."]}, "run_times": {"this_property": ["HSE06 single point with band energies (26 atoms, 24 k-points, bands at 4 k-points, spin-polarised): 76 s on 16 vCPUs (AMD EPYC)."]}}